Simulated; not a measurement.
{"formula": "Nb2O5", "space_group": "P1", "property": "band gap", "method": {"name": "HSE06, without phonons or spin–orbit coupling, but for the values that name the coupling", "program": "dft", "known_error": "In our tests on 25 oxides of early transition metals to which it gave 2 to 4 eV, HSE06 missed the measured gap, mostly an edge of absorption, by 0.4 eV on average, and was usually too wide."}, "notes": ["Coordinates of k are in the reciprocal axes of the conventional cell."], "structure": {"cell": {"a": 3.809, "b": 14.487, "c": 15.202, "alpha": 104.89, "beta": 97.24, "gamma": 97.51}, "sites": [["Nb", "1a", 0, 0, 0], ["Nb", "1a", 0.008, 0.8072, 0.262], ["Nb", "1a", 0.0754, 0.6235, 0.5349], ["Nb", "1a", 0.1689, 0.0757, 0.2613], ["Nb", "1a", 0.2097, 0.8895, 0.5351], ["Nb", "1a", 0.3432, 0.1587, 0.5313], ["Nb", "1a", 0.423, 0.1159, 0.7341], ["Nb", "1a", 0.5553, 0.3851, 0.7303], ["Nb", "1a", 0.6019, 0.1988, 0.0042], ["Nb", "1a", 0.688, 0.651, 0.7304], ["Nb", "1a", 0.7101, 0.4674, 0.0036], ["Nb", "1a", 0.768, 0.2745, 0.2655], ["Nb", "1a", 0.8255, 0.9214, 0.733], ["Nb", "1a", 0.8357, 0.7285, -0.0005], ["Nb", "1a", 0.928, 0.5461, 0.266], ["Nb", "1a", 0.9405, 0.3532, 0.5325], ["O", "1a", 0.0117, 0.481, 0.5476], ["O", "1a", 0.0267, 0.3696, 0.6881], ["O", "1a", 0.0755, 0.1592, 0.9925], ["O", "1a", 0.0913, 0.0523, 0.1314], ["O", "1a", 0.1092, 0.9524, 0.2643], ["O", "1a", 0.1387, 0.871, 0.4155], ["O", "1a", 0.1511, 0.7612, 0.5462], ["O", "1a", 0.1703, 0.6519, 0.6942], ["O", "1a", 0.2131, 0.4517, 0.9858], ["O", "1a", 0.2555, 0.2392, 0.2746], ["O", "1a", 0.2619, 0.1178, 0.4089], ["O", "1a", 0.3082, 0.0476, 0.5731], ["O", "1a", 0.3274, 0.9517, 0.7067], ["O", "1a", 0.3563, 0.7397, 0.9881], ["O", "1a", 0.4061, 0.5345, 0.2771], ["O", "1a", 0.4386, 0.3228, 0.5587], ["O", "1a", 0.4579, 0.227, 0.6925], ["O", "1a", 0.5049, 0.1567, 0.8565], ["O", "1a", 0.5127, 0.0353, 0.9908], ["O", "1a", 0.5456, 0.8228, 0.2799], ["O", "1a", 0.5936, 0.6226, 0.571], ["O", "1a", 0.614, 0.5133, 0.7192], ["O", "1a", 0.6228, 0.4037, 0.85], ["O", "1a", 0.6622, 0.3221, 1.0011], ["O", "1a", 0.677, 0.2222, 0.134], ["O", "1a", 0.6936, 0.1153, 0.273], ["O", "1a", 0.7388, 0.905, 0.5773], ["O", "1a", 0.7534, 0.7935, 0.7177], ["O", "1a", 0.7692, 0.695, 0.8523], ["O", "1a", 0.7851, 0.5934, 0.9846], ["O", "1a", 0.8139, 0.5069, 0.1333], ["O", "1a", 0.8325, 0.3995, 0.2702], ["O", "1a", 0.8555, 0.3051, 0.4093], ["O", "1a", 0.869, 0.1975, 0.5442], ["O", "1a", 0.8972, 0.0771, 0.7213], ["O", "1a", 0.9118, 0.9694, 0.8561], ["O", "1a", 0.9329, 0.8749, 0.9952], ["O", "1a", 0.9397, 0.7677, 0.1322], ["O", "1a", 0.9814, 0.6812, 0.2809], ["O", "1a", 0.9927, 0.5796, 0.4129]], "relaxed_in": "r²SCAN", "starting_structure": "a calculated one from the Materials Project"}, "values": {"band_gap_eV": 3.05, "gap_type": "indirect", "valence_top_at": "zone-boundary point k = (0.5, 0, −0.5)", "conduction_bottom_at": "Γ", "least_direct_gap_eV": 3.47, "least_direct_gap_at": "Γ", "band_gap_with_spin_orbit_eV": 3.04}, "measured": ["Measured on Nb2O5 (phase not stated): band gap 3.4 eV (n-type).", "Measured on Nb2O5 (orthorhombic, Pbam): band gap 3.5 eV.", "Measured on Nb2O5 (U3O8 type): band gap 3.3 eV.", "Measured on Nb2O5 (orthorhombic T-phase, Pbam): band gap 3.42 eV (powder, UV-vis spectroscopy)."], "ground_state": {"method": "r²SCAN", "program": "dft", "energy_above_hull_meV_per_atom": 0, "band_gap_eV": 2.15, "magnetic_order": "none"}, "notes_on_the_results": {"notes": ["The gap with spin–orbit coupling is HSE06's, less the 0.01 eV that the coupling takes from the gap in r²SCAN on this structure."]}, "run_times": {"this_property": ["HSE06 single point with band energies (56 atoms, 10 k-points, bands at 7 k-points): 3.0 min on 32 vCPUs (AMD EPYC).", "r²SCAN+SOC single point with band energies (56 atoms, 16 k-points, with a search for the band edges over many further k-points): 6.6 min on 16 vCPUs (AMD EPYC).", "Together these used 3.4 vCPU-hours.", "Of these, the runs added for a study of the band edges with spin–orbit coupling (methods run: r²SCAN+SOC) used 1.8 vCPU-hours.", "A calculation may also rest on runs that weren't added for it."]}}